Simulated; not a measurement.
{"formula": "BaAm2S4", "space_group": "Pnma", "property": "magnetic ground state among collinear orders", "method": {"name": "r²SCAN+rVV10", "program": "dft", "known_error": "On compounds of Ce, Yb and the actinides in our tests, it told rightly whether a magnet has a net moment or is an antiferromagnet in 29 of 41, and gave moments to 30 of 43 that have no magnetic order."}, "notes": ["The moments are spins alone, and a site's is that within a sphere whose radius is about 0.4 of its atom's shortest bond.", "A label such as Am1 counts that element's sites, in the structure's order.", "The values with spin–orbit coupling rest on a further run, with no atom moved and the spins started along c. All the others leave it out.", "The polarisation is averaged over about 0.1 eV.", "Nearly all the compounds of Am from which the hull is built are copies of like elements' compounds, so a missing competing phase is likelier than usual.", "A partly filled 5f shell has several states in r²SCAN, and a calculation can end in one that is up to 0.1 eV per atom above the lowest, with another gap and another ranking of the magnetic orders. In our tests against measurement, r²SCAN bound trivalent americium too weakly, by about 0.8 eV for each Am atom, and tetravalent by 0.4. So it can make americium divalent where it really isn't.", "The moments on americium are the spins alone, without the orbital moment. In trivalent americium, the usual kind, the orbital moment cancels the spin, so americium may really have no moment.", "r²SCAN+rVV10 can give a metal moments that are too large, or that the real one lacks, and can choose the wrong order."], "caution": "Some of these results are doubtful; see the notes after them.", "values": {"magnetic_order": "ferromagnetic", "kind_of_order_is_decided_in_this_method": true, "net_moment_μB_per_formula_unit": 12.0, "magnetisation_T": 0.76, "site_moments_μB": {"Am1": 5.86, "Am2": 5.84, "S1": -0.11, "S2": -0.11, "S3": -0.14, "S4": -0.14}, "spin_polarisation_at_fermi_level_percent": 100, "whole_band_gap_of_the_insulating_spin_eV": 2.74, "with_spin_orbit": {"sizes_of_spin_moments_μB": {"Am": 5.64}, "net_spin_moment_μB_per_formula_unit": 11.69}, "without_it_on_the_same_k_points": {"sizes_of_spin_moments_μB": {"Am": 5.85}, "net_spin_moment_μB_per_formula_unit": 12.0}, "list_of_orders": [{"order": "parallel spins", "energy_meV_per_magnetic_atom": 0}, {"order": "spins opposed in none of the Am2–Am2 pairs at 4.13 Å, none of the Am1–Am1 pairs at 4.24 Å, half of the Am1–Am2 pairs at 4.65 Å and none at 5.08 Å", "energy_meV_per_magnetic_atom": 12.8}, {"order": "spins opposed in none of the Am2–Am2 pairs at 4.13 Å, all of the Am1–Am1 pairs at 4.24 Å, half of the Am1–Am2 pairs at 4.65 Å and none at 5.08 Å", "energy_meV_per_magnetic_atom": 26}, {"order": "spins opposed in all of the Am2–Am2 pairs at 4.13 Å, all of the Am1–Am1 pairs at 4.24 Å, none of the Am1–Am2 pairs at 4.65 Å and none at 5.08 Å", "energy_meV_per_magnetic_atom": 53}]}, "structure": {"cell": {"a": 12.04, "b": 4.145, "c": 14.733}, "sites": [["Ba", "4c", 0.2485, 0.25, 0.1584], ["Am", "4c", 0.079, 0.25, 0.3924], ["Am", "4c", 0.0755, 0.25, 0.8958], ["S", "4c", 0.0748, 0.25, 0.5795], ["S", "4c", 0.2858, 0.25, 0.824], ["S", "4c", 0.3693, 0.25, 0.5189], ["S", "4c", 0.4869, 0.25, 0.2822]], "relaxed_in": "r²SCAN+rVV10", "starting_structure": "a guess, made by putting other elements into another crystal's structure, with its cell estimated from like compounds, by learned potentials and a fit to DFT's volumes"}, "ground_state": {"method": "r²SCAN+rVV10", "program": "dft", "energy_above_hull_meV_per_atom": 1}, "notes_on_the_results": {"notes": ["By their coarse meshes of k-points, the list's energies can be several meV off.", "This is the lowest state found from 20 collinear starts. The list's distances and energies, per Am, are from rougher runs with fewer k-points, on the structure relaxed from parallel spins. With the two compared states relaxed and with the full k-points, the best other state lies 11.3 meV per Am higher. The list leaves out further states, from +28 up.", "It is a half-metal, with its gap in the minority spin. r²SCAN puts the filled 5f levels of americium too high and the empty ones too low, which can close a gap, and then makes its magnetic order and spin polarisation unreliable.", "Spin–orbit coupling takes the ground state's density of states at the Fermi level from 0.51 to 0.62 per eV per atom."]}}